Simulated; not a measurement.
{"formula": "Li4SnGeO6", "space_group": "C2", "property": "effective masses", "method": {"name": "r²SCAN without spin–orbit coupling or phonons, as the bare bands' conductivity masses, averaged over each edge's carriers at 300 K", "program": "The DFT code and BoltzTraP2 26.3.1", "known_error": "In our tests against HSE06 with spin–orbit coupling, r²SCAN's mean masses were 8% off for the electrons of 12 semiconductors and 13% off for the holes of nine, which were mostly too light."}, "notes": ["A carrier's mass is the harmonic mean over directions.", "The distance to the next band is the least at one k-point, among the states within 0.1 eV of the edge.", "Coordinates of k are in the reciprocal axes of the conventional cell.", "The remaining notes are on the crystal's structure and ground state.", "The gap in r²SCAN is typically 20 to 30% too narrow, by our tests."], "caution": "Some of these results are doubtful; see the notes after them.", "values": {"electron_mass_mₑ": 0.49, "electron_masses_by_direction_mₑ": {"along b": 0.44, "at 6° from a": 0.46, "at 6° from the normal to the ab plane": 0.58}, "electron_density_of_states_mass_mₑ": 0.48, "effective_density_of_conduction_states_at_300_K_per_cm3": 8.4e+18, "conduction_bottom_at": "Γ", "distance_to_the_next_conduction_band_eV": 2.83, "hole_mass_mₑ": 2.5, "hole_masses_by_direction_mₑ": {"at 17° from the normal to the ab plane": 1.9, "along b": 2.4, "at 17° from a": 3.9}, "hole_density_of_states_mass_mₑ": 5.3, "effective_density_of_valence_states_at_300_K_per_cm3": 3.1e+20, "valence_top_at": "zone-boundary point k = (0, 1, 0)", "distance_to_the_next_valence_band_eV": 0.05}, "structure": {"cell": {"a": 5.123, "b": 8.912, "c": 5.112, "beta": 109.08}, "sites": [["Li", "2a", 0, 0, 0], ["Li", "2a", 0, 0.3119, 0], ["Li", "2a", 0, 0.6787, 0], ["Li", "2b", 0, 0.8334, 0.5], ["Sn", "2b", 0, 0.4992, 0.5], ["Ge", "2b", 0, 0.1655, 0.5], ["O", "4c", 0.2184, 0.3226, 0.73], ["O", "4c", 0.2326, 0.1606, 0.2743], ["O", "4c", 0.2366, 0.0174, 0.7284]], "relaxed_in": "r²SCAN", "starting_structure": "a calculated one from the Open Quantum Materials Database"}, "ground_state": {"method": "r²SCAN", "program": "dft", "energy_above_hull_meV_per_atom": 11, "magnetic_order": "none"}, "notes_on_the_results": {"notes": ["HSE06 puts the valence top near k = (0.46, 0, −0.63), so the holes' masses may differ from these."]}, "run_times": {"this_property": ["r²SCAN single point with band energies, 5 runs (12 atoms, 100 k-points): from 5 s (bands at 150 k-points) to 8 s (bands at 320 k-points) on 16 vCPUs (AMD EPYC), summing to 33 s.", "BoltzTraP2, band interpolation and Boltzmann transport (12 atoms, 6 bands, 667 irreducible k-points): 15 s on 4 vCPUs (Intel Xeon).", "Together these used 9.8 vCPU-minutes."]}}